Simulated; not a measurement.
{"material": "amorphous SiO₂/largely crystalline HfO₂ with an oxide layer of 50% Tc and 50% Yb", "family": "dipole layers between amorphous silica and largely crystalline hafnia", "design": {"dopant": "Tc", "codopant": "Yb", "share": 50}, "added_cations_1e14_per_cm2": {"Tc": 3.63, "Yb": 3.63}, "method": "Learned potentials made this structure. NEP89 quenched the two films, and PET-MAD relaxed them, and then, with every mass set to 25 u, melted the middle of the stack at 5000 K, held it at 3200 K for 4.5 ps, cooled it to 1400 K in 9 ps and then to 100 K, and relaxed it. r²SCAN in VASP at 420 eV (PAW, Γ point, dipole correction) then relaxed it for up to 12 steps, towards 0.12 eV/Å. Atoms tagged 0 stayed where the potentials put them, and those tagged 2 moved as one body. A threshold shift is the vacuum step of a blank, which is the same stack with a layer of HfO₂, less this stack's. The learned potential is poor for open 4f shells, so it melted Lu in place of Yb, and only the DFT relaxation tells the two apart. There Yb is trivalent, with its 4f electrons held in the core, so their levels are left out of the gap. In trials with Tc alone, no chain of bonds joined the silica to the hafnia in 8 of 11 cells. The shift of such a cell is that of two separate faces with the oxide between them, and not of a bonded gate stack. Our DFT code has no PAW file of Eu, Gd or Yb with 4f in the core, so VASP calculated these cells. The undoped ones are our DFT code's.", "check_against_measurements": "This method missed its check: for six elements, differences between mean shifts were 0.32 V off, where 0.25 was allowed and predicting no change gives 0.44. That supports a large change's direction, and not its size. The other quantities are unchecked. No measured shift was compared for Tc. No measured shift was compared for Yb.", "limits": "There is no silicon channel, gate metal or fixed charge, and the layer was put at the interface by hand. The potentials have no explicit long-range electrostatics. PET-MAD's energies favour large dipoles more than r²SCAN's do, so it probably exaggerates differences between layers. The slab's free faces can set its gap. The melt's height is fixed by an assumed volume for each oxide, which the added thickness mostly repeats.", "note": "This is one small glass. Its step scatters from glass to glass by 0.6 to 1.2 V, depending on the layer, so only the mean of many is a prediction. A state's shares are of its weight inside VASP's PAW spheres, and another division would give other shares.", "zero_of_the_shifts": "The blank only adds HfO₂ to HfO₂, which should shift nothing, yet its vacuum step lies 0.26 ± 0.05 V from that of the stack with no layer, for an unknown cause. So the zero of these shifts is unsure by about that much, and those from the blank were mostly more negative than the measured ones.", "r2SCAN": {"vacuum_step_hafnia_less_silica_eV": -1.707, "slab_gap_eV": 1.007, "highest_filled_state_shares": {"Si": 0.02, "O": 0.94, "Hf": 0.0, "Yb": 0.04, "Tc": 0.0}, "lowest_empty_state_shares": {"Si": 0.0, "O": 0.37, "Hf": 0.02, "Yb": 0.02, "Tc": 0.59}, "threshold_shift_V": -0.145, "largest_force_left_eV_per_angstrom": 0.415, "dopants": {"Tc": {"effective_coordination_number": 4.04, "oxygen_bond_angstrom": 1.735, "share_of_its_oxygens_on_Si": 0.17, "share_of_its_oxygens_on_Hf": 0.33}, "Yb": {"effective_coordination_number": 4.76, "oxygen_bond_angstrom": 2.143, "share_of_its_oxygens_on_Si": 0.44, "share_of_its_oxygens_on_Hf": 0.39}}, "Si_O_Si_bridges": 43, "oxygens_on_one_Si": 10, "O_O_bonds": 0}, "structure_from_the_learned_potentials": {"cell_angstrom": [10.5, 10.5, 31.0], "elements": "Si Si Si O O O O O Si O O O O O O O O O Si O Si O O O Si O O O O O Si O Si O O Si Si O Si Si Si O O O Si O O O Si O O Si O Si Si O O O O O O O O Si O O O Si Si O Si Si Hf O O Hf Hf O Hf O O O O O O Hf O Hf O Hf Hf O O Hf Hf O O O O Hf O O Hf O O O O Hf Hf Hf O Hf O O O O O Hf O O O O O Hf O Hf Hf O Hf O O O Hf O Hf O O O O O Hf O O O O O O O Yb O O O Tc O O Yb O Yb Tc O O O O O O O O Tc Yb O Tc O", "tags": "1010001100100101101101001010101101011000111101100110110100011001010110001221222122211212222212121222111211211122111121211121212211112222212111211111111111111111111111111111", "positions_angstrom": [[4.461, 8.554, 11.312], [5.356, 6.507, 6.052], [5.606, 1.5, 9.383], [4.18, 5.397, 5.89], [1.628, 4.806, 5.819], [1.114, 8.47, 7.986], [5.1, 2.241, 10.732], [6.216, 3.289, 13.046], [8.049, 5.33, 6.263], [6.78, 2.412, 8.716], [0.634, 9.298, 15.522], [6.089, 2.103, 6.199], [2.906, 4.525, 8.115], [4.301, 1.37, 13.026], [0.042, 10.028, 6.187], [10.382, 4.278, 11.866], [3.852, 7.264, 12.039], [6.75, 5.894, 5.458], [2.847, 5.594, 9.423], [6.196, 6.008, 12.096], [1.043, 8.726, 6.393], [5.342, 8.026, 10.026], [2.514, 9.02, 5.834], [9.442, 9.755, 8.52], [0.546, 1.831, 9.646], [4.476, 9.098, 7.738], [3.28, 9.577, 10.913], [7.927, 3.803, 6.772], [2.261, 2.592, 14.357], [8.487, 1.21, 6.969], [9.994, 3.733, 10.422], [0.936, 3.407, 9.646], [0.017, 8.71, 9.143], [9.842, 6.76, 12.018], [3.513, 2.834, 6.178], [3.485, 1.58, 14.411], [1.897, 9.438, 14.428], [0.571, 7.324, 5.733], [4.574, 1.642, 6.551], [4.758, 7.742, 8.572], [5.626, 2.037, 12.289], [1.548, 9.83, 12.898], [6.248, 0.074, 9.882], [6.872, 0.984, 12.233], [0.358, 5.767, 6.172], [9.552, 2.148, 10.336], [1.49, 0.952, 10.624], [5.62, 6.753, 7.634], [9.351, 6.058, 8.698], [1.523, 5.878, 10.415], [9.03, 4.822, 9.695], [4.083, 9.208, 6.157], [4.06, 5.177, 10.459], [0.609, 5.773, 11.869], [9.804, 0.37, 7.391], [9.593, 7.423, 9.458], [4.896, 7.964, 5.432], [0.142, 5.61, 7.793], [4.504, 1.344, 8.156], [8.027, 9.132, 11.458], [1.505, 5.8, 13.173], [0.369, 1.413, 8.096], [4.37, 0.25, 5.733], [4.592, 5.796, 11.873], [9.456, 5.36, 5.437], [3.019, 0.026, 14.945], [3.315, 7.041, 8.738], [1.765, 9.994, 11.279], [6.788, 10.122, 11.381], [8.207, 6.273, 7.584], [3.06, 4.377, 6.491], [7.349, 2.369, 7.18], [2.784, 2.624, 20.091], [9.916, 5.271, 25.511], [6.419, 8.078, 25.567], [10.125, 7.777, 19.533], [1.169, 9.229, 25.136], [9.918, 0.021, 25.513], [8.166, 3.978, 25.14], [6.668, 3.45, 15.919], [1.168, 7.759, 23.745], [1.166, 5.234, 23.553], [2.916, 5.271, 25.507], [6.456, 6.438, 17.329], [6.285, 9.305, 21.109], [2.918, 1.395, 24.037], [0.707, 9.044, 10.543], [8.17, 9.228, 25.14], [6.414, 2.828, 25.568], [6.417, 1.392, 24.042], [1.167, 3.979, 25.135], [8.165, 2.507, 23.754], [8.263, 0.945, 19.991], [2.918, 6.645, 24.037], [8.034, 5.475, 21.22], [4.676, 10.484, 23.555], [6.403, 6.496, 21.96], [2.918, 8.081, 25.562], [4.673, 5.235, 23.555], [4.668, 3.978, 25.138], [2.983, 3.862, 18.502], [2.837, 1.212, 21.908], [1.282, 10.323, 21.415], [8.168, 7.758, 23.751], [9.732, 9.875, 18.026], [4.57, 2.314, 15.401], [8.167, 5.232, 23.557], [4.717, 5.446, 21.354], [3.328, 5.623, 17.658], [2.928, 7.883, 20.036], [4.67, 7.759, 23.749], [9.915, 1.392, 24.04], [10.14, 2.07, 18.118], [3.187, 4.072, 21.41], [4.171, 6.248, 19.542], [4.576, 1.638, 20.03], [8.167, 10.482, 23.558], [7.99, 10.161, 21.48], [6.417, 5.269, 25.514], [9.953, 6.119, 21.898], [0.023, 7.57, 17.456], [4.899, 0.647, 17.144], [1.166, 10.484, 23.553], [9.906, 2.185, 20.234], [9.921, 8.08, 25.563], [4.661, 10.485, 21.309], [4.671, 9.229, 25.138], [1.165, 2.508, 23.746], [1.288, 5.288, 21.449], [4.116, 4.94, 13.171], [6.413, 1.218, 21.95], [6.812, 2.082, 18.031], [6.419, 6.642, 24.041], [4.668, 2.509, 23.748], [9.917, 6.644, 24.039], [6.418, 0.019, 25.516], [2.919, 0.021, 25.506], [0.832, 3.624, 20.521], [2.916, 2.831, 25.561], [3.05, 9.198, 21.627], [3.624, 9.654, 17.439], [1.271, 1.184, 19.923], [9.918, 2.83, 25.565], [8.574, 3.59, 20.678], [10.034, 1.092, 21.932], [2.937, 7.739, 17.811], [1.217, 6.503, 19.812], [9.949, 6.844, 14.89], [5.852, 4.76, 14.39], [2.913, 6.594, 21.855], [5.595, 9.268, 12.193], [7.119, 0.788, 15.572], [6.152, 1.839, 16.436], [6.906, 6.904, 14.585], [4.087, 9.522, 19.339], [6.621, 2.407, 20.16], [2.331, 7.887, 14.796], [7.912, 7.283, 12.33], [0.712, 7.357, 15.834], [9.604, 9.02, 21.06], [5.095, 8.599, 16.249], [10.051, 0.994, 15.737], [4.232, 5.226, 15.96], [6.181, 4.394, 20.59], [8.533, 6.605, 19.695], [7.856, 8.64, 16.574], [1.652, 5.814, 16.325], [6.567, 7.654, 16.175], [2.519, 4.673, 14.508], [1.286, 9.034, 19.798], [0.116, 0.619, 17.258], [1.876, 0.31, 17.394]]}, "structure_after_r2SCAN": {"cell_angstrom": [10.5, 10.5, 31.0], "elements": "Si Si Si O O O O O Si O O O O O O O O O Si O Si O O O Si O O O O O Si O Si O O Si Si O Si Si Si O O O Si O O O Si O O Si O Si Si O O O O O O O O Si O O O Si Si O Si Si Hf O O Hf Hf O Hf O O O O O O Hf O Hf O Hf Hf O O Hf Hf O O O O Hf O O Hf O O O O Hf Hf Hf O Hf O O O O O Hf O O O O O Hf O Hf Hf O Hf O O O Hf O Hf O O O O O Hf O O O O O O O Yb O O O Tc O O Yb O Yb Tc O O O O O O O O Tc Yb O Tc O", "tags": "1010001100100101101101001010101101011000111101100110110100011001010110001221222122211212222212121222111211211122111121211121212211112222212111211111111111111111111111111111", "positions_angstrom": [[4.563, 8.652, 11.23], [5.356, 6.507, 6.052], [5.597, 1.521, 9.343], [4.18, 5.397, 5.89], [1.628, 4.806, 5.819], [1.114, 8.47, 7.986], [5.13, 2.381, 10.607], [6.629, 3.637, 12.577], [8.049, 5.33, 6.263], [6.78, 2.412, 8.716], [1.355, 9.875, 15.455], [6.089, 2.103, 6.199], [2.906, 4.525, 8.115], [4.548, 1.877, 12.923], [0.042, 10.028, 6.187], [10.486, 4.362, 11.906], [3.937, 7.36, 11.949], [6.75, 5.894, 5.458], [2.916, 5.585, 9.412], [6.33, 6.229, 11.956], [1.043, 8.726, 6.393], [5.443, 8.048, 9.979], [2.514, 9.02, 5.834], [9.442, 9.755, 8.52], [0.562, 1.909, 9.613], [4.476, 9.098, 7.738], [3.385, 9.621, 10.694], [7.927, 3.803, 6.772], [2.836, 3.016, 14.728], [8.487, 1.21, 6.969], [10.037, 3.799, 10.485], [0.916, 3.495, 9.598], [0.017, 8.71, 9.143], [10.135, 6.898, 12.065], [3.513, 2.834, 6.178], [4.082, 2.098, 14.422], [2.535, 9.88, 14.272], [0.571, 7.324, 5.733], [4.574, 1.642, 6.551], [4.758, 7.742, 8.572], [5.866, 2.356, 12.071], [1.968, 10.149, 12.79], [6.226, 0.112, 9.861], [6.976, 1.155, 12.129], [0.358, 5.767, 6.172], [9.609, 2.207, 10.4], [1.599, 1.055, 10.503], [5.62, 6.753, 7.634], [9.351, 6.058, 8.698], [1.648, 5.867, 10.45], [9.035, 4.895, 9.783], [4.083, 9.208, 6.157], [4.204, 5.232, 10.381], [0.807, 5.81, 11.928], [9.804, 0.37, 7.391], [9.559, 7.43, 9.514], [4.896, 7.964, 5.432], [0.142, 5.61, 7.793], [4.504, 1.344, 8.156], [8.116, 9.322, 11.367], [1.723, 5.814, 13.217], [0.369, 1.413, 8.096], [4.37, 0.25, 5.733], [4.73, 5.924, 11.753], [9.456, 5.36, 5.437], [3.704, 0.442, 14.806], [3.315, 7.041, 8.738], [1.912, 10.106, 11.138], [6.838, 10.262, 11.349], [8.207, 6.273, 7.584], [3.06, 4.377, 6.491], [7.349, 2.369, 7.18], [3.644, 3.497, 19.782], [10.794, 6.336, 25.09], [7.298, 9.143, 25.145], [10.954, 8.494, 19.696], [2.048, 10.294, 24.714], [10.796, 1.086, 25.091], [9.045, 5.044, 24.719], [7.555, 3.96, 15.318], [2.046, 8.824, 23.324], [2.045, 6.3, 23.132], [3.795, 6.336, 25.085], [7.215, 6.868, 17.021], [7.167, 10.332, 20.732], [3.796, 2.46, 23.615], [0.769, 9.141, 10.51], [9.048, 10.293, 24.718], [7.293, 3.894, 25.146], [7.295, 2.457, 23.621], [2.046, 5.044, 24.714], [9.044, 3.573, 23.332], [9.161, 1.926, 19.556], [3.797, 7.71, 23.616], [8.831, 6.369, 20.852], [5.554, 11.55, 23.133], [7.263, 7.496, 21.558], [3.797, 9.146, 25.141], [5.552, 6.3, 23.134], [5.546, 5.044, 24.716], [3.844, 4.734, 18.2], [3.7, 2.224, 21.517], [2.094, 11.28, 21.041], [9.047, 8.823, 23.33], [10.532, 10.908, 17.652], [5.364, 2.913, 15.1], [9.045, 6.297, 23.135], [5.609, 6.45, 20.978], [4.192, 6.472, 17.397], [3.747, 8.825, 19.686], [5.549, 8.824, 23.327], [10.794, 2.458, 23.618], [11.114, 3.064, 17.642], [4.093, 5.053, 21.013], [5.065, 7.225, 19.179], [5.44, 2.545, 19.613], [9.045, 11.548, 23.136], [8.858, 11.223, 21.092], [7.296, 6.334, 25.093], [10.878, 7.189, 21.387], [0.712, 8.352, 17.495], [5.86, 1.147, 16.619], [2.045, 11.549, 23.132], [10.792, 3.159, 19.755], [10.799, 9.146, 25.142], [5.531, 11.438, 20.906], [5.55, 10.294, 24.716], [2.044, 3.573, 23.324], [2.292, 6.15, 21.079], [4.372, 5.043, 13.065], [7.307, 2.255, 21.528], [7.616, 2.823, 17.609], [7.298, 7.708, 23.619], [5.547, 3.575, 23.326], [10.795, 7.709, 23.617], [7.297, 1.084, 25.094], [3.798, 1.087, 25.084], [1.737, 4.495, 20.229], [3.794, 3.896, 25.14], [3.903, 10.218, 21.224], [4.438, 10.35, 17.01], [2.137, 2.075, 19.513], [10.796, 3.896, 25.143], [9.453, 4.574, 20.14], [10.89, 2.145, 21.512], [3.58, 8.555, 17.458], [2.173, 7.311, 19.481], [10.7, 7.405, 15.052], [6.294, 5.087, 14.005], [3.821, 7.59, 21.486], [5.629, 9.428, 12.145], [8.136, 1.366, 15.29], [7.072, 2.415, 16.017], [7.471, 7.196, 14.23], [4.907, 10.36, 18.914], [7.495, 3.358, 19.692], [2.916, 8.331, 14.654], [8.185, 7.354, 11.81], [1.426, 8.01, 15.971], [10.477, 10.031, 20.929], [5.82, 9.002, 15.93], [10.986, 1.726, 15.312], [4.895, 5.905, 15.68], [7.047, 5.316, 20.298], [9.248, 7.574, 19.409], [8.578, 8.997, 16.06], [2.319, 6.458, 16.366], [7.258, 8.019, 15.795], [2.984, 5.106, 14.608], [2.033, 9.851, 19.57], [1.014, 1.524, 16.872], [2.74, 1.072, 17.092]]}, "run_times": ["melt and quench of 2 cells with the learned potential PET-MAD, 64 runs (172 atoms): 3,918 to 6,129 s each on 4 vCPUs (AMD EPYC).", "r²SCAN relaxation in VASP, 125 runs (172 atoms): 1,512 to 23,569 s each on 16 vCPUs (AMD EPYC, Intel Xeon).", "HSE06 single point in VASP, 4 runs (172 atoms): 1,584 to 2,868 s each on 16 vCPUs (AMD EPYC).", "r²SCAN relaxation in VASP, with no result as it passed its time limit, 2 runs: 24,004 s each on 16 vCPUs (AMD EPYC)."]}